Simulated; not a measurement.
{"step": "NbF5* → NbF4* + F*", "covered_by": "CH3*, 10 in the cell, or 6.5 a nm²", "face": "NbSi₂(10-12)", "about": "Part of a network of reactions for the thermal atomic layer deposition of NbSi2 on itself. The slab was cut from the crystal at rev-vdW-DF2's lattice (a = 4.810, c = 6.607 Å), and is 7.6 Å thick, with its lowest 52% of atoms held and Si outermost. In rev-vdW-DF2 it had the lowest surface energy, by only 1 to 3%, of 24 endings of 6 low-index faces that aren't polar, each in its smallest cell, at chemical potentials midway between those of the film's equilibria with its two neighbouring solids. In rev-vdW-DF2's tests of this slab with Cl, CO and an adatom, a finer k-mesh than the energies' moved an energy of adsorption by up to 0.006 eV (0.5%), a wider cell (where the site was the same) by 0.01 eV (1.0%), and more held layers by 0.03 eV (2.5%), where the percentages are of those energies' mean size.", "method": "Plane-wave PAW DFT in our DFT code. rev-vdW-DF2 made the structures and vibrations, from starts that learned potentials proposed, and r²SCAN+rVV10, optB88-vdW and RPBE are single points on those structures. optB88-vdW is close kin to rev-vdW-DF2, so their agreement shows little. RPBE has no dispersion, so it binds large fragments too weakly, to the slab and to each other. A star marks what is adsorbed. Energies are electronic, with no zero-point energy unless they say so. PET-MAD ran with D3 dispersion. The slab is Nb27Si60, with its lowest 45 atoms held, in a cell of 1.53 nm² by 25 Å, with a dipole correction. Its k-mesh is 2×2 shifted for structures and 3×3 shifted for energies, which are extrapolated from a Gaussian smearing of 0.2 eV. Each energy had a search for lower electronic states. rev-vdW-DF2's also tested for a magnet, and the other methods have spin only where it found one. In a bond or a structure the slab's atoms are marked (s) and the layer's (l), and z is from the slab's highest atom under the layer alone. Atoms count as bonded within 1.22 times the sum of their covalent radii plus 0.1 Å, and hollows of different stacking aren't told apart. Wavenumbers are with the slab held still, so by the reduced mass the stretch of a bond to one of its atoms is too low, by up to about half where that atom is much the lighter. The layer is held still too, so the stretch of a heavy atom's bond to one of its light atoms can be several times too low. The layer's copies are spectators, and whatever the equation names is added to them. Every structure has that same count, which stay whole on the slab but are arranged anew, and its energy is taken against the layer alone, as its own search arranged it, which needn't be the lowest way. What is added can squeeze the spectators into the rest of a small cell, which can cost more than on a wide face at this coverage. Only a metal atom that is added, bare or in a complex, may bond to spectators, and not if one of its ligands is their like. Any other bond to one counts as another species, and so as another step. Whether such a layer would form, or last at a process's temperature, isn't tested here. Each reactant and product is at its lowest found, in a cell of its own with the whole layer. But NbF5* was sought by landing the free molecule, so a lower form may lie behind a barrier. A path may pass through such a form, and the values still count from the given one.", "the_layer_alone_in_rev-vdW-DF2": {"copies_by_their_bonds": {"C to 1 Nb and 1 Si; H to 1 Nb": 6, "C to 1 Si": 4}, "it_rebuilds_the_face": "It moves atoms of the slab by up to about 1.2 Å."}, "search": "The learned potential PET-MAD began 18 scans and 40 guesses with the bonds half made, tried tops in 64 further arrangements of the spectators, and refined the lowest. DFT tried 2 of its lowest paths, and a lower one may exist. Moves between sites, of the spectators too, are taken to be faster than the step.", "known_errors": ["Against 15 barriers of small molecules on Ru, Rh, Ir and NiAl, derived from measurements (three are those of functionals that match molecular beams, one of them RPBE), the mean absolute error was 0.41 eV (46% of the mean size) in rev-vdW-DF2, 0.50 (55%) in r²SCAN+rVV10, 0.35 (39%) in optB88-vdW and 0.16 (18%) in RPBE. On average rev-vdW-DF2 put the 7 from the gas 0.56 eV (77%) too low, the 5 splittings on the surface 0.29 eV (31%) too low and the 3 recombinations 0.28 eV (22%) too high. In rev-vdW-DF2, 29 differences between them of over 0.2 eV (0.87 on average) were 58% off, and 86% had the right sign. So rev-vdW-DF2 missed our pass mark (0.2 eV and 25%, with differences under 50% off and 85% right in sign). RPBE met it. Trends between faces are barely tested. No measured case had a halogen, a precursor or a large ligand, or was on Mo or a silicide.", "In all 26 whole reactions that were checked against tabulated enthalpies (of metal halides, carbonyls and RuO₄), all four methods put the way from the gaseous precursor to the film too far uphill, by a mean 1.6 to 1.9 eV a molecule (47% to 57% of the mean size). Their spread doesn't show this error, and how it's shared among the steps is unknown.", "That check is of clean faces. Among spectators only two values were checked, water's binding among O on Ru and CO's barrier to burning among O on Rh (with 0.44 of a layer, against the measured 0.5), and the mean absolute error was 0.18 eV (20% of the mean size) in rev-vdW-DF2, 0.33 (37%) in r²SCAN+rVV10, 0.18 (21%) in optB88-vdW and 0.27 (30%) in RPBE. These are too few for a pass.", "A lower arrangement may exist. A fragment that is no step's reactant has seldom had such a start.", "Of 161 random states and tops on covered faces, a search twice as long from another seed found one lower by over 0.1 eV for 29 (18%), by 1.12 eV at most, and only a higher one for 25. It found one for 1 of the 2 that had none.", "In 14 random cases with no spin in the narrower cells, VASP's r²SCAN+rVV10 gave the saddles' heights over their two ends within 0.008 eV of this program's on average (1.0% of their mean size), and 0.04 eV at worst."], "outcome": "On the lowest proposed path DFT couldn't converge this step's saddle, so the barrier is only an estimate, which may be too high or too low. The top is no stationary point: DFT relaxed it with its reacting coordinates held where PET-MAD's path was highest, and with springs on any other bond within the adsorbate that was about to part. ", "top_above_the_reactants_eV": {"clean": {"rev-vdW-DF2": 0.01, "r²SCAN+rVV10": 0.03, "optB88-vdW": 0.01, "RPBE": -0.03}}, "top_above_the_free_molecule_eV": {"clean": {"rev-vdW-DF2": -0.7, "r²SCAN+rVV10": -0.99, "optB88-vdW": -0.77, "RPBE": 0.63}}, "in_rev-vdW-DF2": {"apart": {"NbF5*": "it lies clear of the slab"}, "at_the_top": {"bonds_to_the_slab_Å": {"Nb1–Si(s)": [2.46, 2.54, 2.87], "Nb1–Nb(s)": [3.1, 3.14, 3.2], "F2–Si(s)": [1.7], "F3–Nb(s)": [2.22], "F4–Nb(s)": [2.13], "F5–Nb(s)": [2.2]}, "own_bonds_Å": {"Nb1–F2": 2.66, "Nb1–F3": 2.13, "Nb1–F4": 2.15, "Nb1–F5": 2.09, "Nb1–F6": 1.92}, "bader_charge_e": -1.83, "bader_charges_e": {"Nb1": 1.82, "F2": -0.85, "F3": -0.71, "F4": -0.72, "F5": -0.72, "F6": -0.64}, "work_function_eV": {"the_layer_alone": 3.54, "with_it": 4.34}, "wavenumbers_cm-1": "76 100 115 149 156 180 191 230 247 276 299 315 340 384 385 422 498 592", "to_the_nearest_spectators_Å": ["F4–H(l) 2.17", "F2–H(l) 2.18", "F5–H(l) 2.25"]}}, "notes": ["NbF5* is bound differently on the clean face (Nb to 2 Nb and 3 Si; F to 1 Si (×3); F to 1 Nb), so the two faces' values are of unlike states.", "Where a top lies below the reactants or the products, the barrier is only the rise to the higher of those.", "In RPBE the reactant lies above the free molecule at this structure, so barriers and rates from that state mean little there."], "doubts": ["Some of these results are doubtful; see the notes after them."], "notes_on_the_results": {"doubts": ["NbF5*, with the layer, moves an atom of the slab by about 1.21 Å, so it doesn't simply lie on the face as that was cut.", "In rev-vdW-DF2 1 of 6 starts of NbF5* didn't stay as they were. The lowest of those moved an atom of the surface by 2.0 Å, 0.88 eV above the given state.", "In NbF5* on the clean face one Nb–F bond is 2.40 Å, against another's 1.89, so that ligand has nearly left.", "The top, with the layer, moves an atom of the slab by about 1.65 Å, so it doesn't simply lie on the face as that was cut."]}, "run_times": ["a search for a fragment's layers with the learned potential PET-MAD (167 atoms): 6,294 s on 16 vCPUs (AMD EPYC).", "anneals by molecular dynamics, and relaxations with a learned potential, and not DFT (127 atoms): 139 s on one shared H100.", "relaxations with a learned potential, and not DFT (127 atoms): 2 s on one shared H100.", "rev-vdW-DF2 relaxation of a slab in our DFT code, 5 runs (127 atoms): 158 to 524 s each on 16 vCPUs (AMD EPYC, Intel Xeon).", "rev-vdW-DF2 single point on a slab in our DFT code, with a search for lower electronic states, 3 runs (127 to 133 atoms): 28 to 463 s each on 16 vCPUs (AMD EPYC, Intel Xeon).", "a search for a fragment's poses with the learned potential PET-MAD (93 atoms): 901 s on 16 vCPUs (AMD EPYC).", "a search for a step's saddles with the learned potential PET-MAD, 2 runs (93 to 133 atoms): 708 to 1,602 s each on 16 vCPUs (AMD EPYC).", "a search for a fragment's poses among spectators with the learned potential PET-MAD (133 atoms): 2,028 s on 16 vCPUs (AMD EPYC).", "rev-vdW-DF2 search for a saddle and its ends in our DFT code, with the learned potential PET-MAD choosing the steps (133 atoms): 1,074 s on 16 vCPUs (AMD EPYC).", "r²SCAN+rVV10 single point on a slab in our DFT code, with a search for lower electronic states, 2 runs (127 to 133 atoms): 181 to 244 s each on 16 vCPUs (AMD EPYC, Intel Xeon).", "optB88-vdW single point on a slab in our DFT code, with a search for lower electronic states, 2 runs (127 to 133 atoms): 71 to 93 s each on 16 vCPUs (AMD EPYC).", "RPBE single point on a slab in our DFT code, with a search for lower electronic states, 2 runs (127 to 133 atoms): 71 to 81 s each on 16 vCPUs (AMD EPYC, Intel Xeon).", "rev-vdW-DF2 force constants of an adsorbate by finite differences in our DFT code (133 atoms): 746 s on 16 vCPUs (Intel Xeon)."]}